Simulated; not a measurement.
{"formula": "Li4MnCr3(PO4)4", "space_group": "Pm", "property": "electric field gradients and quadrupole couplings", "method": {"name": "r²SCAN+U (U = 1.7 eV on Mn and 1 eV on Cr)", "program": "dft", "known_error": "In our tests on 74 crystals, none a known magnet or with a U, 83 quadrupole couplings lay typically 10% from the measured ones, but small ones can be far off, and in four salts with nearly degenerate d orbitals Fe's Mössbauer splittings were mostly 1.6 to 3 times too large."}, "notes": ["The gradients are for atoms at rest. Vzz is the tensor's principal value of largest size. A coupling is the size of eQVzz/h, for the isotope's tabulated quadrupole moment Q (Stone, IAEA, INDC(NDS)-0833, 2021). A site's number counts its element's sites in the structure's order.", "The gradients are those of the magnetic state, whose order, uneven filling of the orbitals or slight distortion can give a site a gradient or an asymmetry that the structure's symmetry forbids. Where it makes a site's atoms differ, the largest is given. An NQR line leaves out the hyperfine field of that order, which would split it.", "The remaining notes are on the crystal's structure and ground state.", "In our tests on oxides, the gap in r²SCAN with a U missed measured ones by 0.5 eV on average, and was about as often too wide as too narrow.", "r²SCAN+U can choose the wrong magnetic order, or give one to a crystal that really has none."], "caution": "Some of these results are doubtful; see the notes after them.", "structure": {"cell": {"a": 4.716, "b": 6.249, "c": 10.14, "beta": 90.75}, "sites": [["Li", "2c", 0, 0.2467, 0], ["Li", "2c", 0.49, 0.2472, 0.5077], ["Mn", "1a", 0.4593, 0, 0.2205], ["Cr", "1a", 0.0524, 0, 0.7177], ["Cr", "1b", 0.5529, 0.5, 0.789], ["Cr", "1b", 0.9365, 0.5, 0.2886], ["P", "1a", 0.5869, 0, 0.9067], ["P", "1a", 0.9108, 0, 0.4135], ["P", "1b", 0.0754, 0.5, 0.5974], ["P", "1b", 0.4073, 0.5, 0.0961], ["O", "1a", 0.2344, 0, 0.4112], ["O", "1a", 0.2606, 0, 0.901], ["O", "1a", 0.7081, 0, 0.0488], ["O", "1a", 0.795, 0, 0.5558], ["O", "1b", 0.1812, 0.5, 0.4532], ["O", "1b", 0.3025, 0.5, 0.9507], ["O", "1b", 0.7327, 0.5, 0.1063], ["O", "1b", 0.7498, 0.5, 0.6048], ["O", "2c", 0.2102, 0.3022, 0.6641], ["O", "2c", 0.2743, 0.3005, 0.1613], ["O", "2c", 0.7144, 0.1981, 0.8383], ["O", "2c", 0.7758, 0.1958, 0.3429]], "relaxed_in": "r²SCAN+U (U = 1.7 eV on Mn and 1 eV on Cr)", "starting_structure": "a calculated one from the Materials Project"}, "values": {"sites": {"Li1": {"Vzz_1e21_V_per_m2": 0.065, "asymmetry": 0.26, "isotope": "7Li", "quadrupole_coupling_size_MHz": 0.063, "highest_NQR_line_MHz": 0.032}, "Li2": {"Vzz_1e21_V_per_m2": 0.044, "asymmetry": 0.31, "isotope": "7Li", "quadrupole_coupling_size_MHz": 0.042, "highest_NQR_line_MHz": 0.021}, "Mn": {"Vzz_1e21_V_per_m2": 4.44, "asymmetry": 0.05, "Vzz_axis": "at 78° to its shortest bond (to O)", "isotope": "55Mn", "quadrupole_coupling_size_MHz": 35.5, "highest_NQR_line_MHz": 10.6}, "Cr1": {"Vzz_1e21_V_per_m2": 8.75, "asymmetry": 0.19, "isotope": "53Cr", "quadrupole_coupling_size_MHz": 31.7, "highest_NQR_line_MHz": 16.0}, "Cr2": {"Vzz_1e21_V_per_m2": 8.7, "asymmetry": 0.2, "isotope": "53Cr", "quadrupole_coupling_size_MHz": 31.6, "highest_NQR_line_MHz": 15.9}, "Cr3": {"Vzz_1e21_V_per_m2": 7.54, "asymmetry": 0.23, "isotope": "53Cr", "quadrupole_coupling_size_MHz": 27.4, "highest_NQR_line_MHz": 13.8}, "P1": {"Vzz_1e21_V_per_m2": 0.58, "asymmetry": 0.94}, "P2": {"Vzz_1e21_V_per_m2": -1.14, "asymmetry": 0.22}, "P3": {"Vzz_1e21_V_per_m2": 0.64, "asymmetry": 0.14}, "P4": {"Vzz_1e21_V_per_m2": 0.65, "asymmetry": 0.58}, "O1": {"Vzz_1e21_V_per_m2": 8.21, "asymmetry": 0.32, "isotope": "17O", "quadrupole_coupling_size_MHz": 5.08, "highest_NQR_line_MHz": 1.5}, "O2": {"Vzz_1e21_V_per_m2": 8.34, "asymmetry": 0.52, "isotope": "17O", "quadrupole_coupling_size_MHz": 5.16, "highest_NQR_line_MHz": 1.48}, "O3": {"Vzz_1e21_V_per_m2": 8.26, "asymmetry": 0.39, "isotope": "17O", "quadrupole_coupling_size_MHz": 5.11, "highest_NQR_line_MHz": 1.49}, "O4": {"Vzz_1e21_V_per_m2": 8.22, "asymmetry": 0.47, "isotope": "17O", "quadrupole_coupling_size_MHz": 5.09, "highest_NQR_line_MHz": 1.47}, "O5": {"Vzz_1e21_V_per_m2": 8.48, "asymmetry": 0.52, "isotope": "17O", "quadrupole_coupling_size_MHz": 5.25, "highest_NQR_line_MHz": 1.5}, "O6": {"Vzz_1e21_V_per_m2": 8.32, "asymmetry": 0.54, "isotope": "17O", "quadrupole_coupling_size_MHz": 5.15, "highest_NQR_line_MHz": 1.47}, "O7": {"Vzz_1e21_V_per_m2": 8.27, "asymmetry": 0.55, "isotope": "17O", "quadrupole_coupling_size_MHz": 5.12, "highest_NQR_line_MHz": 1.46}, "O8": {"Vzz_1e21_V_per_m2": 8.3, "asymmetry": 0.51, "isotope": "17O", "quadrupole_coupling_size_MHz": 5.14, "highest_NQR_line_MHz": 1.47}, "O9": {"Vzz_1e21_V_per_m2": 8.49, "asymmetry": 0.24, "isotope": "17O", "quadrupole_coupling_size_MHz": 5.26, "highest_NQR_line_MHz": 1.56}, "O10": {"Vzz_1e21_V_per_m2": 8.59, "asymmetry": 0.2, "isotope": "17O", "quadrupole_coupling_size_MHz": 5.32, "highest_NQR_line_MHz": 1.58}, "O11": {"Vzz_1e21_V_per_m2": 8.39, "asymmetry": 0.29, "isotope": "17O", "quadrupole_coupling_size_MHz": 5.19, "highest_NQR_line_MHz": 1.53}, "O12": {"Vzz_1e21_V_per_m2": 8.3, "asymmetry": 0.29, "isotope": "17O", "quadrupole_coupling_size_MHz": 5.14, "highest_NQR_line_MHz": 1.52}}}, "ground_state": {"method": "r²SCAN+U", "program": "dft", "energy_above_hull_meV_per_atom": 35, "magnetic_order": "ferrimagnetic", "kind_of_order_is_decided_in_this_method": false}, "notes_on_the_results": {"notes": ["By Löwdin's projections, Mn's d orbitals hold 5.21 electrons, and dxy + dx²−y² − (dxz + dyz)/2 − dz² is +0.03, with z along the axis of Vzz. These counts move charge from anions to cations, so they compare only between sites with like neighbours, and to about 0.03 electron. A positive imbalance makes Vzz more positive, but uneven p orbitals, which aren't counted, often outweigh it.", "Where the asymmetry is near 1, Vzz's sign and axis say little.", "The remaining notes are on the crystal's structure and ground state.", "The magnetic order is undecided, since the lowest states are too close to rank with confidence.", "The gap depends on the order: in r²SCAN+U and on the same k-points, another state, with opposed spins and no net moment, has a gap that is 0.14 eV wider.", "The electrons with a U may settle in several states, and this is the lowest that a search found in this cell."]}, "run_times": {"this_property": ["r²SCAN+U single point with electric field gradients (28 atoms, 120 k-points, spin-polarised): 87 s on 16 vCPUs (Intel Xeon).", "r²SCAN+U single point (28 atoms, 120 k-points, spin-polarised): 1.9 min on 16 vCPUs (Intel Xeon).", "Together these used 54 vCPU-minutes."]}}